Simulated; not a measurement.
{"formula": "SrCa2Pt7B2", "space_group": "R-3m", "property": "relaxed structure and formation energy", "method": {"name": "r²SCAN", "program": "our DFT code", "known_error": "On alloys and other crystals with few anions or none in our tests, it missed measured formation enthalpies by 0.05 eV per atom and volumes by 1.5% on average. Its competing phases and elements may have used any of our builds. Put on one zero, their energies agreed within 0.13 meV per atom in nine of ten, but about one magnetic run in fifty ended in another state."}, "notes": ["A learned potential took the relaxation's first steps, and DFT finished it. No distortion of lower symmetry was looked for, except any that an order of spins or orbitals brings, so the crystal may be unstable against one.", "The values with spin–orbit coupling rest on a further run, with no atom moved. All the others leave it out. In our tests on six compounds, our DFT code and VASP differed by 0.01 eV per atom on average in the coupling's effect on the formation energy.", "The hull is built from a list of measured and predicted phases of these elements, in the same method. Most of those were relaxed by a learned potential and then loosely by DFT, which in a few left the potential's cell as it was.", "In our tests the cohesive energies of 22 transition metals missed by 0.4 eV per atom on average, and a compound carries its elements' errors in proportion.", "The states at the Fermi level are averaged over about 0.1 eV.", "A label such as Pt1 counts that element's sites, in the structure's order.", "Our list of phases has no other structure of this formula, so none was compared."], "structure": {"cell": {"a": 5.539, "c": 22.75}, "sites": [["Sr", "3a", 0, 0, 0], ["Ca", "6c", 0, 0, 0.1455], ["Pt", "3b", 0, 0, 0.5], ["Pt", "18h", 0.1655, 0.8345, 0.3996], ["B", "6c", 0, 0, 0.3312]], "relaxed_in": "r²SCAN", "before_relaxation": {"source": "a calculated one from the Open Quantum Materials Database", "space_group": "R-3m", "cell": {"a": 5.576, "c": 22.93}, "sites": [["Sr", "3a", 0, 0, 0], ["Ca", "6c", 0, 0, 0.145], ["Pt", "3b", 0, 0, 0.5], ["Pt", "18h", 0.1655, 0.8345, 0.3996], ["B", "6c", 0, 0, 0.3312]]}}, "values": {"formation_energy_eV_per_atom": -0.881, "energy_above_hull_meV_per_atom": 17, "cohesive_energy_eV_per_atom": 5.72, "band_gap_eV": 0.0, "states_at_fermi_level_per_eV_per_atom": 0.2, "unenhanced_sommerfeld_coefficient_mJ_per_K2_per_mol_of_atoms": 0.46, "density_g_per_cm3": 12.81, "volume_Å3_per_atom": 16.79, "magnetic_order": "none", "formation_energy_with_spin_orbit_eV_per_atom": -0.851, "band_gap_with_spin_orbit_eV": 0.0, "states_at_fermi_level_with_spin_orbit_per_eV_per_atom": 0.21, "dimensions_of_bonding": 3, "is_polar": false, "nearest_neighbours_Å": {"Pt–B": 2.17, "Pt–Pt": 2.75, "Sr–Pt": 3.15, "Ca–Pt": 3.2}, "neighbours": {"Sr": "12 Pt at 3.15 Å, 6 B at 3.20 Å and 2 Ca at 3.31 Å", "Ca": "12 Pt (3 at 3.20, 3 at 3.23 and 6 at 3.30 Å), 1 Sr at 3.31 Å and 3 Ca at 3.34 Å", "Pt1": "6 Pt at 2.78 Å and 6 Ca at 3.23 Å [icosahedron]", "Pt2": "2 B at 2.17 and 2.22 Å (93° apart), 6 Pt at 2.75 to 3.02 Å, 2 Sr at 3.15 Å and 3 Ca (1 at 3.20 and 2 at 3.30 Å)", "B": "6 Pt (3 at 2.17 and 3 at 2.22 Å) and 3 Sr at 3.20 Å"}, "lowest_mixture_of_other_formulas": [{"formula": "Ca3Pt7B2", "space_group": "R-3m", "share_of_atoms": 0.667, "formation_energy_eV_per_atom": -0.917, "structure_is_by_analogy": true}, {"formula": "Sr3Pt7B2", "space_group": "R-3m", "share_of_atoms": 0.333, "formation_energy_eV_per_atom": -0.859, "structure_is_from": "OQMD"}], "energy_above_that_mixture_meV_per_atom": 17}, "notes_on_the_results": {"notes": ["The formation energy is relative to fcc Sr (ferromagnetic in r²SCAN, unlike the real metal; the moments lower that metal by about 8 meV per Sr atom), fcc Ca, fcc Pt and α-rhombohedral B.", "No lower state came from starting with parallel spins."]}, "run_times": {"relaxation_and_ground_state": ["The learned potential PET-MAD, first guess at the structure, which DFT may not use (12 atoms): 15 s on 4 vCPUs (AMD EPYC).", "Our DFT code, r²SCAN single point, 5 runs (12 atoms): from 10 s (49 k-points, spin-polarised) to 21 s (196 k-points, spin-polarised, light settings) on 4 vCPUs (AMD EPYC), summing to 74 s.", "Our DFT code, r²SCAN relaxation (12 atoms, 196 k-points, 5 steps): 10 s on 16 vCPUs (AMD EPYC).", "Our DFT code, r²SCAN single point with band energies (12 atoms, 245 k-points, bands at 150 k-points): 14 s on 16 vCPUs (AMD EPYC).", "Our DFT code, r²SCAN single point with density of states (12 atoms, 108 k-points, 864-point k-mesh for the density of states): 9 s on 16 vCPUs (AMD EPYC).", "Our DFT code, r²SCAN+SOC single point with density of states (12 atoms, 108 k-points, 864-point k-mesh for the density of states): 27 s on 16 vCPUs (AMD EPYC).", "Together these used 22 vCPU-minutes."]}}